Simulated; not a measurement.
{"formula": "Y3Si2", "space_group": "Immm", "property": "relaxed structure and formation energy", "method": {"name": "r²SCAN", "program": "dft", "known_error": "On alloys and other crystals with few anions or none in our tests, it missed measured formation enthalpies by 0.05 eV per atom and volumes by 1.5% on average. Its competing phases and elements may have used any of our builds. Put on one zero, their energies agreed within 0.13 meV per atom in nine of ten, but about one magnetic run in fifty ended in another state."}, "notes": ["A learned potential took the relaxation's first steps, and DFT finished it. No distortion of lower symmetry was looked for, except any that an order of spins or orbitals brings, so the crystal may be unstable against one.", "The hull is built from a list of measured and predicted phases of these elements, in the same method. Most of those were relaxed by a learned potential and then loosely by DFT, which in a few left the potential's cell as it was.", "In our tests the cohesive energies of 22 transition metals missed by 0.4 eV per atom on average, and a compound carries its elements' errors in proportion.", "The states at the Fermi level are averaged over about 0.1 eV.", "A label such as Y1 counts that element's sites, in the structure's order.", "The formation energy is relative to hcp Y (ferromagnetic in r²SCAN, unlike the real metal; the moments lower that metal by about 40 meV per Y atom) and diamond Si."], "caution": "Some of these results are doubtful; see the notes after them.", "structure": {"cell": {"a": 4.319, "b": 6.256, "c": 8.892}, "sites": [["Y", "2a", 0, 0, 0], ["Y", "4j", 0.5, 0, 0.3015], ["Si", "4h", 0, 0.1969, 0.5]], "relaxed_in": "r²SCAN", "before_relaxation": {"source": "a calculated one from the Alexandria database", "space_group": "Immm", "cell": {"a": 4.335, "b": 6.268, "c": 8.784}, "sites": [["Y", "2a", 0, 0, 0], ["Y", "4j", 0.5, 0, 0.3009], ["Si", "4h", 0, 0.1971, 0.5]]}}, "values": {"formation_energy_eV_per_atom": -0.697, "energy_above_hull_meV_per_atom": 110, "cohesive_energy_eV_per_atom": 5.04, "band_gap_eV": 0.0, "states_at_fermi_level_per_eV_per_atom": 0.61, "unenhanced_sommerfeld_coefficient_mJ_per_K2_per_mol_of_atoms": 1.44, "density_g_per_cm3": 4.46, "volume_Å3_per_atom": 24.03, "magnetic_order": "ferromagnetic", "kind_of_order_is_decided_in_this_method": false, "net_moment_μB_per_formula_unit": 0.77, "dimensions_of_bonding": 3, "is_polar": false, "nearest_neighbours_Å": {"Si–Si": 2.46, "Y–Si": 2.87}, "neighbours": {"Y1": "4 Si at 2.87 Å and 8 Y (4 at 3.44 and 4 at 3.59 Å)", "Y2": "6 Si (4 at 3.05 and 2 at 3.28 Å) and 9 Y at 3.44 to 3.91 Å", "Si": "1 Si at 2.46 Å and 8 Y (2 at 2.87, 4 at 3.05 and 2 at 3.28 Å)"}, "lowest_mixture_of_other_formulas": [{"formula": "Y5Si3", "space_group": "P6_3/mcm", "share_of_atoms": 0.8, "formation_energy_eV_per_atom": -0.784, "structure_is_from": "the Materials Project"}, {"formula": "YSi", "space_group": "Cmcm", "share_of_atoms": 0.2, "formation_energy_eV_per_atom": -0.9, "structure_is_from": "the Materials Project"}], "energy_above_that_mixture_meV_per_atom": 110}, "notes_on_the_results": {"notes": ["Another structure of this formula, one built by analogy with a form of Ce₃Si₂, in space group P4/mbm, lies 81 meV per atom below the crystal. That structure has a formation energy of −0.778 eV per atom and 23.9 Å³ per atom, and is listed with 10 atoms in its primitive cell. On its own mesh of k-points, that structure's gap is zero in r²SCAN.", "The magnetic order is undecided, since the lowest states are too close to rank with confidence. DFT often gives a metal weak moments that the real one lacks, so this one's may not be real."]}, "run_times": {"relaxation_and_ground_state": ["The learned potential PET-MAD, first guess at the structure, which DFT may not use (5 atoms): 15 s on 4 vCPUs (AMD EPYC).", "r²SCAN single point, 10 runs: from 7 s (5 atoms, 256 k-points, light settings) to 37 s (5 atoms, 768 k-points, spin-polarised) on 4 vCPUs (AMD EPYC), summing to 2.5 min.", "r²SCAN single point (10 atoms, 128 k-points, spin-polarised, light settings): 7 s on 16 vCPUs (AMD EPYC).", "r²SCAN relaxation (5 atoms, 288 k-points, spin-polarised, 6 steps): 15 s on 16 vCPUs (AMD EPYC).", "r²SCAN relaxation (5 atoms, 288 k-points, 7 steps): 17 s on 4 vCPUs (AMD EPYC).", "r²SCAN single point with band energies (5 atoms, 768 k-points, bands at 300 k-points, spin-polarised): 15 s on 16 vCPUs (AMD EPYC).", "Together these used 22 vCPU-minutes."]}}